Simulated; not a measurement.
{"formula": "CaVF4", "space_group": "C2/c", "property": "effective masses", "method": {"name": "r²SCAN+U without spin–orbit coupling or phonons, as the bare bands' conductivity masses, averaged over each edge's carriers at 300 K", "program": "The DFT code and BoltzTraP2 26.3.1"}, "notes": ["A carrier's mass is the harmonic mean over directions.", "The distance to the next band is the least at one k-point, among the states within 0.1 eV of the edge.", "A density-of-states mass is that of one band with both spins which would hold as many carriers.", "The moments are held in their order, which a real crystal may have lost at 300 K. Another order, even of nearly the same energy, can halve or double a heavy mass.", "Values are capped at 50 mₑ. A heavier mass is only rough, and the interpolation's noise can make it far too light.", "These masses can depend strongly on the U, and with the same U two codes differed by a quarter in one of our tests. Real carriers in such a crystal may hop as small polarons, which are left out.", "Coordinates of k are in the reciprocal axes of the conventional cell.", "The remaining notes are on the crystal's structure and ground state.", "In our tests on five chlorides and bromides, the gap in r²SCAN with a U was up to 1.5 eV too narrow. We have tested no fluoride, whose gap may be several eV too narrow.", "r²SCAN+U can choose the wrong magnetic order, or give one to a crystal that really has none."], "caution": "Some of these results are doubtful; see the notes after them.", "values": {"electron_mass_mₑ": 0.71, "electron_masses_by_direction_mₑ": {"at 4° from c": 0.67, "along b": 0.69, "at 4° from the normal to the bc plane": 0.78}, "electron_density_of_states_mass_mₑ": 0.44, "effective_density_of_conduction_states_at_300_K_per_cm3": 7.2e+18, "conduction_bottom_at": "Γ", "distance_to_the_next_conduction_band_of_its_spin_eV": 0.51, "distance_to_the_conduction_bottom_of_the_other_spin_eV": 0.48, "hole_mass_mₑ": 39, "hole_masses_by_direction_mₑ": {"along b": 26, "at 2° from c": 28, "at 2° from the normal to the bc plane": "over 50"}, "hole_density_of_states_mass_mₑ": 17, "effective_density_of_valence_states_at_300_K_per_cm3": 1.8e+21, "valence_top_at": "zone-boundary point k = (1, 0, 0)", "distance_to_the_next_valence_band_of_its_spin_eV": 0.0, "distance_to_the_valence_top_of_the_other_spin_eV": "over 3"}, "structure": {"cell": {"a": 11.661, "b": 5.317, "c": 5.365, "beta": 113.18}, "sites": [["Ca", "4e", 0, 0.2459, 0.25], ["V", "4c", 0.25, 0.25, 0], ["F", "8f", 0.1093, 0.4477, 0.0289], ["F", "8f", 0.1443, 0.0331, 0.6425]], "relaxed_in": "r²SCAN+U (U = 1 eV on V)", "starting_structure": "a calculated one from the Alexandria database"}, "ground_state": {"method": "r²SCAN+U", "program": "dft", "energy_above_hull_meV_per_atom": 70, "magnetic_order": "ferromagnetic", "kind_of_order_is_decided_in_this_method": false}, "notes_on_the_results": {"notes": ["Holes, whose edge lies at the zone-boundary point k = (1, 0, 0): 25.5 mₑ along b, 28.5 at 2° from c and 440 at 2° from the normal to the bc plane, with a harmonic mean of 39.2. Their density-of-states mass, that of one band with both spins which would hold as many carriers as all their valleys do, is 17.3 mₑ. At the edge's own wavevector, the next band of its spin lies 0.16 eV lower. Among the states within 0.1 eV of the edge, that vertical distance falls to zero. The other spin's edge lies about 4.85 eV lower.", "The interpolation failed our checks on a uniform k-mesh of 360 points, so these masses are from one of 1,024, with any finer points near the band edges.", "The remaining notes are on the crystal's structure and ground state.", "The magnetic order is undecided, since the lowest states are too close to rank with confidence.", "The gap depends on the order: in r²SCAN+U and on the same k-points, another state, with opposed spins and no net moment, has a gap that is 0.17 eV wider."], "on_the_method": {"known_error": "We have no test on magnets or on bands as narrow as its holes', whose masses depend strongly on the functional and the U, and whose real carriers often hop as small polarons."}}, "run_times": {"this_property": ["r²SCAN+U single point with band energies, 10 runs (12 atoms, 256 k-points, spin-polarised): from 19 s (bands at 102 k-points) to 33 s (bands at 580 k-points) on 16 vCPUs, summing to 4.0 min.", "BoltzTraP2, band interpolation and Boltzmann transport (12 atoms, 8 bands, 402 irreducible k-points): 12 s on 4 vCPUs (Intel Xeon).", "BoltzTraP2, band interpolation and Boltzmann transport (12 atoms, 8 bands, 1,242 irreducible k-points): 23 s on 32 vCPUs (AMD EPYC).", "Together these used 78 vCPU-minutes."]}}